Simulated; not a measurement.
{"formula": "Ca2Au4SnGe3", "space_group": "P-4m2", "property": "band gap", "method": {"name": "HSE06, without phonons or spin–orbit coupling", "program": "dft", "known_error": "In our tests HSE06 closed several narrow gaps, of up to 0.3 eV, and an optical one of 0.75 eV. A zero can also be false where the real crystal has a lower symmetry."}, "structure": {"cell": {"a": 4.387, "c": 11.122}, "sites": [["Ca", "2g", 0, 0.5, 0.2297], ["Au", "1a", 0, 0, 0], ["Au", "1b", 0.5, 0.5, 0], ["Au", "2g", 0, 0.5, 0.6492], ["Sn", "1c", 0.5, 0.5, 0.5], ["Ge", "1d", 0, 0, 0.5], ["Ge", "2g", 0, 0.5, 0.8709]], "relaxed_in": "r²SCAN", "starting_structure": "a calculated one from the Alexandria database"}, "values": {"band_gap_eV": 0.0, "band_gap_with_spin_orbit_eV": null}, "ground_state": {"method": "r²SCAN", "program": "dft", "energy_above_hull_meV_per_atom": 48, "band_gap_eV": 0.0, "band_gap_with_spin_orbit_eV": 0.0, "magnetic_order": "none"}, "notes_on_the_results": {"notes": ["HSE06 with spin–orbit coupling wasn't run, since so plain a metal would have no gap with it either."]}, "run_times": {"this_property": ["HSE06 single point with band energies (10 atoms, 72 k-points, bands at 6 k-points): 33 s on 16 vCPUs (AMD EPYC)."]}}